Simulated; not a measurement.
{"formula": "Ba3CaZn4", "space_group": "P4/mmm", "property": "orbital make-up of the electronic states", "method": {"name": "r²SCAN, with Löwdin's projections of the states", "program": "our DFT code", "known_error": "In our tests on 61 crystals, our DFT code and VASP agreed within 0.05 eV on a centre and 1 point on a share nine times in ten, but another choice of orbitals often changes a share by 10 to 60% of itself, and typically moves a centre by 0.1 eV, or by 0.3 for an early metal's d and 0.7 for a metal's p."}, "notes": ["Our DFT code projects the states on free atoms' orbitals, made orthogonal by Löwdin's method, and our own script averages over energy, so counts and shares are approximate.", "A shell's centre is the mean energy of the middle 80% of its filled states, over all its element's atoms, and its marks are the means around their 10% and 90% points. Its count includes its share of the bonds, so a formally empty shell has one too.", "In our tests against measurement (in arXiv:1505.05245 and arXiv:2007.11150), r²SCAN put the d states of Zn and Cd 1.6 to 3.2 eV too high.", "Energies are from the Fermi level, and states are counted down to −17 eV. A shell may have gaps between its marks, so its centre is a mean and needn't be a level. Weight in a distant band can pull a mark far out, and the centre too.", "Densities of states are of both spins, and are converged to about 5%, except beside narrow peaks and in dips. Those at the Fermi level are averaged over about 0.1 eV, so beside a steep edge they take in its tail.", "The empty d shells of Ba and Ca are projected on for the shares, and not for the counts.", "The d shells of Ba and Ca are wide enough to take in part of the neighbours' states, so their weight at the Fermi level can be too high.", "These states are calculated without spin–orbit coupling, which would split Ba 5p."], "caution": "Some of these results are doubtful; see the notes after them.", "structure": {"cell": {"a": 3.985, "c": 15.78}, "sites": [["Ba", "1a", 0, 0, 0], ["Ba", "2g", 0, 0, 0.2628], ["Ca", "1b", 0, 0, 0.5], ["Zn", "2h", 0.5, 0.5, 0.1295], ["Zn", "2h", 0.5, 0.5, 0.4071]], "relaxed_in": "r²SCAN", "starting_structure": "a calculated one from the Alexandria database"}, "values": {"filled_shells": {"Ba 5p": {"electrons_per_atom": 6.0, "centre_eV": -14.07, "lower_mark_eV": -14.4, "upper_mark_eV": -13.8}, "Zn 3d": {"electrons_per_atom": 10.0, "centre_eV": -7.2, "lower_mark_eV": -7.3, "upper_mark_eV": -7.1}}, "states_at_the_fermi_level_per_eV_per_atom": 0.77, "mean_states_per_eV_per_atom_in_ranges_from_the_fermi_level": {"−1.5 to 0 eV": 0.62, "−0.3 to 0 eV": 0.91, "0 to 0.3 eV": 0.64, "0 to 1.5 eV": 0.71}, "shares_at_the_fermi_level_percent": {"Ba 5d": 48, "Ca 3d": 12, "the rest": 40}, "states_at_the_fermi_level_per_eV_per_atom_of_its_element": {"Ba 5d": 0.97, "Ca 3d": 0.72, "Zn 3d": 0.006}}, "ground_state": {"method": "r²SCAN", "program": "our DFT code", "energy_above_hull_meV_per_atom": 58, "magnetic_order": "none"}, "notes_on_the_results": {"notes": ["Within 1.5 eV of the Fermi level the density of states, per eV and atom and averaged over about 0.1 eV, is highest (0.97) at −0.40 eV. It stays above half of that from −0.93 to +1.33 eV. Within 1.5 eV of the Fermi level it is lowest (0.14) at the lower end of that range.", "The rest of the states lies in shells that aren't named, such as most elements' outer s, or in no orbital, as between the atoms. At the Fermi level it is so large that the named shells are a poor description. Most metals' empty p shells aren't projected on, so their neighbours' counts and shares take in part of that weight."]}, "run_times": {"this_property": ["Our DFT code, r²SCAN single point with density of states, 2 runs (8 atoms, 243 k-points, 1,445-point k-mesh for the density of states): 16 to 18 s each on 16 vCPUs (AMD EPYC).", "Of these, the runs added for the analysis of the shells (methods run: r²SCAN) used 4.3 vCPU-minutes.", "Of these, the runs added for the analysis of the Fermi level (methods run: r²SCAN) used 4.8 vCPU-minutes.", "A calculation may also rest on runs that weren't added for it."]}}